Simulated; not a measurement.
{"formula": "YTiO3F", "space_group": "C2/m", "property": "lattice thermal conductivity", "of": {"temperature_K": 300}, "method": {"name": "the phonons' Boltzmann equation with three-phonon, four-phonon and isotope scattering, and wave-like tunnelling between branches, on forces from r²SCAN", "program": "The DFT code, phono3py 4.13 and FourPhonon 1.3, with our own scripts for the force constants", "known_error": "In our test of r²SCAN near 300 K on 44 crystals that are bonded in three dimensions, it lay typically 13% above single crystals' measured values and 50% above polycrystals', and one in ten was off by a factor of 2."}, "notes": ["The crystal is taken as perfectly ordered, and any mixing of its elements on one kind of site, as in a solid solution, would usually lower the conductivity, and greatly if their masses differ widely.", "The conductivity is a mean over directions, for the perfect lattice as it is at 0 K, whether or not that survives to this temperature.", "The force constants were fitted to the forces in 118 randomly displaced supercells, with Born charges found by perturbation theory with r²SCAN.", "The strongest bonds set the cubic forces' share, which says little of a loosely held atom.", "The carriers' medians are weighted by the heat that each mode carries, and that of the free path needn't be the product of the other two. These medians follow whichever modes still carry the heat, so more scattering can raise them.", "The carriers' speed along a direction is only its part that way, and the figures that name no direction are of the mean.", "Branches are counted from the lowest at each wavevector.", "The phonons' mesh has 750 wavevectors, and a listed mode's share of the heat is that of all its equivalent wavevectors together. The modes nearest Γ also stand for the longer waves that the mesh misses, so their shares, and those of the lowest frequencies, depend on the mesh.", "Tunnelling between branches is in the conductivity, and is left out of the shares of the heat and of the medians.", "An element's sites are numbered in the order in which the structure lists them.", "Wavevectors q are in the reciprocal axes of the conventional cell.", "The remaining notes are on the crystal's structure and ground state.", "In a wide-gap oxide of Ti, V, Nb, Ta, Mo or W, the gap in r²SCAN is typically 0 to 15% below the measured edge of absorption, by our tests."], "structure": {"cell": {"a": 9.974, "b": 3.73, "c": 9.06, "beta": 105.25}, "sites": [["Y", "4i", 0.2376, 0, 0.1812], ["Ti", "4i", 0.384, 0, 0.5801], ["O", "4i", 0.1736, 0, 0.4306], ["O", "4i", 0.3625, 0, 0.779], ["O", "4i", 0.4256, 0, 0.3678], ["F", "4i", 0.1595, 0, 0.9232]], "relaxed_in": "r²SCAN", "starting_structure": "a calculated one, made by putting other elements into a structure from the Materials Project or the Crystallography Open Database and relaxing it with the learned potential PET-OMat"}, "values": {"conductivity_W_per_m_K": 4.2, "conductivity_by_axis_W_per_m_K": {"a": 3.8, "b": 6.1, "c": 3.1}, "principal_conductivities_W_per_m_K": [2.4, 4.1, 6.1], "isotopically_pure_conductivity_W_per_m_K": 4.2, "conductivity_in_100_nm_grains_W_per_m_K": 3.1, "conductivity_by_axis_within_one_100_nm_grain_W_per_m_K": {"a": 2.5, "b": 4.8, "c": 2.2}, "frequency_below_which_heat_is_carried_in_100_nm_grains_cm-1": {"50%": 84, "90%": 375}, "percent_of_heat_by_the_lowest_three_branches_in_100_nm_grains": 61, "lattice_thermal_diffusivity_mm2_per_s": 1.8, "isochoric_heat_capacity_MJ_per_m3_K": 2.37, "heat_carriers": {"median_free_path_nm": 23, "median_speed_km_per_s": 2.8, "median_lifetime_ps": 6.1, "percent_of_heat_capacity_that_carries_half_the_heat": 0.8}, "heat_carriers_along_the_best_direction": {"median_speed_km_per_s": 2.6, "median_lifetime_ps": 3.8, "percent_of_heat_capacity_that_carries_half_the_heat": 1.0}, "heat_carriers_along_the_worst_direction": {"median_speed_km_per_s": 1.7, "median_lifetime_ps": 13, "percent_of_heat_capacity_that_carries_half_the_heat": 0.28}, "frequency_below_which_heat_is_carried_cm-1": {"50%": 61, "90%": 319}, "percent_of_heat_by_frequency_cm-1": {"0 to 50": 41, "50 to 100": 30, "100 to 150": 8, "150 to 200": 4, "200 to 250": 4, "250 to 300": 3, "300 to 350": 2, "350 to 400": 2, "400 to 450": 1, "450 to 500": 1, "over 500": 4}, "percent_of_heat_by_branch": {"1": 30, "2": 23, "3": 20, "4": 3, "5": 3, "6": 1, "7 to 36": 21}, "modes_that_carry_the_most_heat": [{"branch": 1, "at": "q = (0, 1/15, 0)", "equivalent_wavevectors": 2, "frequency_cm-1": 16, "speed_km_per_s": 2.8, "lifetime_ps": 240, "percent_of_heat": 5.0}, {"branch": 2, "at": "q = (1/5, 0, 0)", "equivalent_wavevectors": 2, "frequency_cm-1": 18, "speed_km_per_s": 2.6, "lifetime_ps": 180, "percent_of_heat": 4.1}, {"branch": 3, "at": "q = (1/5, 0, 0)", "equivalent_wavevectors": 2, "frequency_cm-1": 39, "speed_km_per_s": 5.7, "lifetime_ps": 24, "percent_of_heat": 2.7}, {"branch": 1, "at": "q = (0, 1/15, 1/5)", "equivalent_wavevectors": 4, "frequency_cm-1": 26, "speed_km_per_s": 2.6, "lifetime_ps": 66, "percent_of_heat": 2.6}, {"branch": 1, "at": "q = (1/5, 0, 0)", "equivalent_wavevectors": 2, "frequency_cm-1": 17, "speed_km_per_s": 2.5, "lifetime_ps": 120, "percent_of_heat": 2.4}, {"branch": 1, "at": "q = (0, 0, 1/5)", "equivalent_wavevectors": 2, "frequency_cm-1": 20, "speed_km_per_s": 2.4, "lifetime_ps": 100, "percent_of_heat": 2.1}, {"branch": 3, "at": "q = (1/5, 1/15, 0)", "equivalent_wavevectors": 4, "frequency_cm-1": 54, "speed_km_per_s": 6.0, "lifetime_ps": 10, "percent_of_heat": 2.0}, {"branch": 3, "at": "q = (1/5, 0, −1/5)", "equivalent_wavevectors": 2, "frequency_cm-1": 61, "speed_km_per_s": 6.6, "lifetime_ps": 13, "percent_of_heat": 2.0}], "heat_capacity_weighted_anharmonic_linewidth_percent_of_frequency": 3.2, "cubic_forces_at_classical_thermal_displacements_percent_of_harmonic": 14, "four_phonon_percent_of_heat_carrying_phonons_scattering": 7, "tunnelling_percent_of_conductivity": 11}, "ground_state": {"method": "r²SCAN", "program": "dft", "energy_above_hull_meV_per_atom": 38, "magnetic_order": "none"}, "notes_on_the_results": {"notes": ["The direction of the lowest principal value lies 23° from the normal to a and b.", "The conductivity would be 7% higher without four-phonon scattering, and unchanged in the relaxation-time approximation.", "Our own correction for the longest sound waves, which phono3py's mesh samples poorly, gives 13% of the conductivity.", "The grains' walls are taken to scatter every phonon. The conductivity in grains includes 0.48 W/(m K) of tunnelling, which was calculated again with the walls' scattering added to the modes' widths. The values by axis within one grain include tunnelling.", "Tunnelling isn't calculated again for the mean values without four-phonon scattering and with one isotope of each element, but is held at 0.48 W/(m K).", "By the fitted force constants, the lowest optical mode at Γ is 115 cm⁻¹, moving the atoms mostly along b, with 85% of its kinetic energy on Y; and the lowest mode of the waves that double the cell, at q = (0, 0, 1/2), is 36 cm⁻¹, moving the atoms mostly along a, with 43% of its kinetic energy on Y, 28% on Ti and 27% on O (10% on O1). Under 40 cm⁻¹ the fit can be off by tens of cm⁻¹, and can hide a weak instability. A mode can be low because its atoms are heavy, so these shares needn't show which atom is held most loosely.", "A separate calculation of its harmonic spectrum, by frozen waves, found no imaginary mode at its own wavevectors."]}, "run_times": {"this_property": ["Drawing of randomly displaced supercells: 2 s on 4 vCPUs (AMD EPYC).", "r²SCAN single point, 84 runs: from 7 s (36 atoms, 12 k-points) to 37 s (48 atoms, 2×2×2 k-mesh) on 4 vCPUs, summing to 26 min.", "r²SCAN single point, 38 runs (60 atoms): from 6 s (6 k-points) to 17 s (8 k-points) on 16 vCPUs, summing to 6.0 min.", "r²SCAN DFPT permittivity and Born charges with their ground state (12 atoms, 72 k-points, further k-points of its own for the field's response): 25 s on 4 vCPUs (Intel Xeon Platinum 8488C).", "phono3py and FourPhonon, phonon Boltzmann transport with three-phonon scattering and randomly sampled four-phonon processes, after a fit of force constants to given forces (12 atoms, 750 three-phonon q-points): 7.9 min on 16 vCPUs (AMD EPYC).", "Together these used 5.5 vCPU-hours."]}}